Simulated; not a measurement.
{"material": "amorphous Hf₄₀Sc₃₆Zr₂₄ oxide", "family": "amorphous high-κ oxides", "design": {"base": "Zr", "second": "Hf", "second_percent": 40, "third": "Sc", "third_percent": 36, "fourth": null, "fourth_percent": 0, "nitrogen": 0}, "nominal_atomic_percent": {"Hf": 14.18, "O": 64.54, "Sc": 12.77, "Zr": 8.51}, "method": "The learned potential PET-MAD-S 1.6 cooled 6 melts of about 99 atoms (starting temperature 4000 to 4400 K) at 89 to 290 K/ps, with its pressure corrected to DFT's, to 45% of their starting temperature, and then to 300 K in a few ps. r²SCAN+rVV10 then relaxed each glass's atoms and volume at 0 K. Springs kept the hot anions from pairing. So fast a quench leaves more disorder than a real glass has, and the composition may really crystallise or unmix. VASP then calculated the cells in r²SCAN+rVV10 at one k-point, without spin. A cell counts as relaxed if no force is over 0.15 eV/Å. A learned potential proposes how the ions follow a strain or a field, and directions in which it slides are pinned. That can leave one cell's modulus a fifth too high. The moduli are Voigt's averages, an upper bound. Neighbours are counted within 1.32 times the cation's usual distance to its three nearest anions, and their means are over the cations. The mean bond length averages each kind of bond's median. The formation energy is from the elements' crystals and molecules, whose runs had their own cutoff and k-meshes, with no correction. The electrons' responses are plain r²SCAN's. The spectrum is of independent electrons on a finer mesh, with the empty bands raised by HSE06's shift. Tauc's line is fitted where α is 30,000 to 200,000 per cm, and no gap is given where it ends well below the cells' lowest transitions. The index is at 633 nm, from ε∞ in a finite field, with that spectrum's dispersion.", "check_against_measurements": {"summary": "Against measurements on dense films and bulk glasses of oxides and oxynitrides, this method's mean error, and its root-mean-square error in a change, were: density 1% low and 5% (45 cases); Young's modulus 18% low and 21% (29 cases); index 1% high and 3% (34 cases); dielectric constant κ 3% low and 37% (76 cases); Tauc gap 13% low and 23% (31 cases, and 1 with no value). Over amorphous materials of all sorts, they were 1% high and 2% for 50 bond lengths, and 1% high and 13% for 53 coordination numbers. No formation energy or thermal conductivity was compared.", "properties": {"density": {"bar": "met", "least_change_taken_as_resolved": "12%"}, "Young's modulus": {"bar": "missed, with an error in a change of 21% (23% among films), against a bar of 11% and 64% for predicting no change", "least_change_taken_as_resolved": "26%"}, "refractive index": {"bar": "missed, with an error in a change of 4.1% among films, against a bar of 3.5% and 19% for predicting no change", "least_change_taken_as_resolved": "7%"}, "dielectric constant κ": {"bar": "missed, with an error in a change of 37% (45% among films), against a bar of 15% and 90% for predicting no change", "least_change_taken_as_resolved": "57%"}, "Tauc gap": {"bar": "missed, with an error in a change of 23%, against a bar of 9% and 39% for predicting no change", "least_change_taken_as_resolved": "26%"}, "mean bond length": {"bar": "missed, with an error in a change of 2.7% among films, against a bar of 2% and 22% for predicting no change", "least_change_taken_as_resolved": "4%"}, "mean coordination number": {"bar": "missed, with an error in a change of 13% (15% among films), against a bar of 10% and 69% for predicting no change", "least_change_taken_as_resolved": "17%"}}}, "density_g_per_cm3": {"mean": 6.743, "standard_error": 0.091, "cells": 6}, "youngs_modulus_gpa": {"mean": 145.3, "standard_error": 7.704, "cells": 6}, "refractive_index": {"mean": 2.15, "standard_error": 0.007, "cells": 4}, "static_dielectric_constant": {"mean": 23.081, "standard_error": 0.868, "cells": 4}, "tauc_gap_ev": {"mean": 5.211, "standard_error": 0.044, "cells": 4}, "mean_coordination": {"mean": 6.379, "standard_error": 0.079, "cells": 6}, "mean_bond_length_angstrom": {"mean": 2.12, "standard_error": 0.004, "cells": 6}, "formation_energy_ev_per_atom": {"mean": -3.739, "standard_error": 0.006, "cells": 6}, "reuss_lower_bound_on_youngs_modulus_gpa": 125.034, "neighbours": {"Hf": {"O": {"number": 6.393, "median_distance_angstrom": 2.102}}, "O": {"Hf": {"number": 1.398, "median_distance_angstrom": 2.102}, "Sc": {"number": 1.232, "median_distance_angstrom": 2.13}, "Zr": {"number": 0.875, "median_distance_angstrom": 2.134}}, "Sc": {"O": {"number": 6.224, "median_distance_angstrom": 2.13}}, "Zr": {"O": {"number": 6.588, "median_distance_angstrom": 2.134}}}, "spectrum": {"note": "Near and below the gap it includes the defect states that so fast a quench leaves.", "photon_energy_ev": [4.2, 4.7, 5.2, 5.7, 6.2, 6.7, 7.2, 7.7, 8.2], "epsilon_2": [0.0, 0.0, 0.037, 0.369, 1.335, 2.931, 4.554, 5.553, 5.923]}, "notes_on_the_results": {"remarks": ["1 of the 6 melts showed Bragg peaks at first, and ended amorphous only when cooled again, faster.", "HSE06's highest filled and lowest empty levels at Γ, which may be a defect's, lie 5.25, 5.00, 5.14, 4.96 eV apart in the cells. It puts the six levels on each side of the gap 1.16 eV further apart, on average, than r²SCAN does.", "Tauc's line is fitted to the cells' mean r²SCAN spectrum of independent electrons, raised by that much, where α is 30,000 to 200,000 cm⁻¹. α first reaches 10,000 cm⁻¹ at 5.40 eV and 100,000 cm⁻¹ at 6.05 eV.", "The cells' own indices are 2.152, 2.152, 2.131, 2.165, and those cells' mean density is 6.863 g/cm³."]}, "run_times": ["melt and quench on the learned potential PET-MAD-S 1.6 (with VASP's single points, to correct its pressure), 6 runs (96 to 101 atoms): 6,217 to 8,061 s each on 4 vCPUs (AMD EPYC, Intel Xeon).", "r²SCAN+rVV10 relaxation in VASP, 6 runs (96 to 101 atoms): 359 to 2,119 s each on 16 vCPUs (AMD EPYC, Intel Xeon).", "r²SCAN response to a field in VASP, 4 runs (96 to 101 atoms): 1,337 to 3,682 s each on 16 vCPUs (AMD EPYC, Intel Xeon).", "r²SCAN+rVV10 force constants in VASP, 4 runs (96 to 101 atoms): 805 to 1,584 s each on 16 vCPUs (AMD EPYC, Intel Xeon).", "r²SCAN+rVV10 elastic constants in VASP, 6 runs (96 to 101 atoms): 1,259 to 3,743 s each on 16 vCPUs (AMD EPYC, Intel Xeon).", "HSE06 levels in VASP, 4 runs (96 to 101 atoms): 298 to 375 s each on 16 vCPUs (AMD EPYC, Intel Xeon).", "r²SCAN optical spectrum in VASP, 4 runs (96 to 101 atoms): 698 to 1,335 s each on 16 vCPUs (AMD EPYC, Intel Xeon)."]}